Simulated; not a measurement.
{"formula": "Nb2VGe6", "space_group": "C222", "property": "Bader charges", "method": {"name": "r²SCAN, with Bader's analysis of the density", "program": "our DFT code", "known_error": "In our tests on over 100 crystals, our DFT code's and VASP's mean charges of an element differed by 0.01 e in the median, and by about 0.3 e at most, in perchlorates, where our DFT code's match a calculation with all the electrons."}, "notes": ["A Bader charge is not an oxidation state: in a salt it's usually smaller, and in an alloy it also counts how the atoms share the space.", "Our own script averages the atoms' charges, and gives any maximum of the density on a bond between two like atoms of a non-metal or metalloid to those atoms.", "Electrons between the atoms, as in an electride, count as an atom's unless the density has a maximum there.", "The remaining notes are on the crystal's structure and ground state.", "r²SCAN can give a metal moments that are too large, or that the real one lacks, and can choose the wrong order."], "structure": {"cell": {"a": 4.9, "b": 8.571, "c": 6.714}, "sites": [["Nb", "4k", 0.25, 0.25, 0.665], ["V", "2a", 0, 0, 0], ["Ge", "4g", 0, 0.3371, 0], ["Ge", "8l", 0.2505, 0.0802, 0.3282]], "relaxed_in": "r²SCAN", "starting_structure": "a calculated one from the Alexandria database"}, "values": {"mean_charges_e": {"Nb": 0.95, "V": 0.96, "Ge": -0.48}, "mean_basin_volumes_Å3": {"Nb": 14.4, "V": 11.1, "Ge": 16.8}}, "ground_state": {"method": "r²SCAN", "program": "our DFT code", "energy_above_hull_meV_per_atom": 43, "magnetic_order": "antiferromagnetic"}, "run_times": {"this_property": ["Our DFT code, r²SCAN single point with Bader charges (18 atoms, 300 k-points, spin-polarised): 1.7 min on 16 vCPUs (AMD EPYC)."]}}